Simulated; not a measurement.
{"formula": "CH7N7O4", "space_group": "P-1", "property": "Bader charges", "method": {"name": "r²SCAN+rVV10, with Bader's analysis of the density", "program": "our DFT code", "known_error": "In our tests on over 100 crystals, our DFT code's and VASP's mean charges of an element differed by 0.01 e in the median, and by about 0.3 e at most, in perchlorates, where our DFT code's match a calculation with all the electrons."}, "notes": ["Sites are numbered by element in the order of the structure's list, and are given only where an element's atoms differ by 0.05 e or more.", "A Bader charge is not an oxidation state: in a salt it's usually smaller, and in an alloy it also counts how the atoms share the space.", "Our own script averages the atoms' charges, and gives any maximum of the density on a bond between two like atoms of a non-metal or metalloid to those atoms.", "The remaining notes are on the crystal's structure and ground state.", "In a crystal of molecules, the gap in r²SCAN+rVV10 was typically 35 to 45% narrower than by G₀W₀ in our tests."], "values": {"mean_charges_e": {"C": 1.83, "H": 0.48, "O": -0.52, "N": -0.44}, "charges_of_unlike_sites_e": {"H1": 0.49, "H2": 0.5, "H3": 0.49, "H4": 0.49, "H5": 0.51, "H6": 0.42, "H7": 0.43, "O1": -0.53, "O2": -0.52, "O3": -0.55, "O4": -0.46, "N1": -1.32, "N2": 0.66, "N3": -0.15, "N4": -1.33, "N5": 0.67, "N6": -0.94, "N7": -0.7}, "mean_basin_volumes_Å3": {"C": 4.1, "H": 2.8, "O": 14.9, "N": 12.1}}, "structure": {"cell": {"a": 6.975, "b": 7.089, "c": 8.273, "alpha": 106.44, "beta": 94.42, "gamma": 117.6}, "sites": [["C", "2i", 0.1842, 0.2622, 0.05], ["H", "2i", 0.0591, 0.7423, 0.83], ["H", "2i", 0.1041, 0.7498, 0.0418], ["H", "2i", 0.1616, 0.2444, 0.8005], ["H", "2i", 0.2458, 0.2757, 0.2998], ["H", "2i", 0.3944, 0.244, 0.8983], ["H", "2i", 0.3769, 0.5883, 0.7194], ["H", "2i", 0.4891, 0.1323, 0.2082], ["O", "2i", 0.1391, 0.2626, 0.5155], ["O", "2i", 0.1543, 0.7602, 0.6208], ["O", "2i", 0.3647, 0.8009, 0.1977], ["O", "2i", 0.4227, 0.7445, 0.4364], ["N", "2i", 0.0005, 0.2741, 0.0639], ["N", "2i", 0.0479, 0.7549, 0.4923], ["N", "2i", 0.1168, 0.7708, 0.3452], ["N", "2i", 0.2512, 0.2468, 0.9039], ["N", "2i", 0.3132, 0.7727, 0.3337], ["N", "2i", 0.3003, 0.2663, 0.1885], ["N", "2i", 0.4985, 0.731, 0.8175]], "relaxed_in": "r²SCAN+rVV10", "starting_structure": "a measured one from the Crystallography Open Database"}, "ground_state": {"method": "r²SCAN+rVV10", "program": "our DFT code", "energy_above_hull_meV_per_atom": 482, "magnetic_order": "none"}, "notes_on_the_results": {"notes": ["The remaining notes are on the crystal's structure and ground state.", "Its volume ends 8% smaller than in the measured structure from which it began. The calculation leaves out thermal and zero-point expansion."]}, "run_times": {"this_property": ["Our DFT code, r²SCAN+rVV10 single point with Bader charges (38 atoms, 120 k-points): 25 s on 16 vCPUs (AMD EPYC)."]}}